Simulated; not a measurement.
{"formula": "In2AlSb3", "space_group": "I-4m2", "property": "surface energy and band edges", "of": {"face": "(0 0 1)", "terminations": ["half a plane of In, with Sb at 1.66 Å and In at 3.32 Å beneath it as cut", "half a plane of In, with Sb at 1.68 Å and Al at 3.14 Å beneath it as cut"]}, "method": {"name": "r²SCAN+rVV10 on a slab, with HSE06 for the band edges that are marked so", "program": "dft", "known_error": "In our tests on ten faces, ionisation energies were on average 0.4 eV off in HSE06 and 0.8 in r²SCAN, and up to 1.1 and 1.7 too low (MgO), and seven faces' affinities 0.3 and 0.4 eV off on average, and up to 0.9 and 1.2; the surface energy is untested."}, "notes": ["The band edges are the crystal's own, and leave out the face's states in the gap, which either side may hold.", "The cut leaves half of one plane on each side, and a face that ends in a whole plane can have very different values.", "The cut breaks 9.8 In–Sb (2.80 to 2.81 Å) bonds per nm², for the two new faces together.", "The slab's two sides differ, so its energy and stress are their means, and any pair of numbers is in the order of the terminations.", "The slab is bare and stoichiometric. A learned potential (PET-OMat) chose its cut and starting positions, from which r²SCAN+rVV10 relaxed it, with its middle held. A reconstruction may have been missed.", "The remaining notes are on the crystal's structure and ground state.", "Without spin–orbit coupling, a narrow gap in r²SCAN+rVV10 of a compound of Sb, Te, Hg or Tl can be too wide as well as too narrow.", "With spin–orbit coupling a gap in r²SCAN+rVV10 is usually too narrow, so it needn't be nearer the real one than the gap without."], "caution": "Some of these results are doubtful; see the notes after them.", "values": {"mean_surface_energy_J_per_m2": 0.73, "ionisation_energy_eV": [4.49, 4.53], "electron_affinity_eV": [3.8, 3.84], "ionisation_energy_hse06_eV": [4.59, 4.64], "electron_affinity_hse06_eV": [3.65, 3.69], "empty_surface_states_below_conduction_bottom_eV": 0.12, "mean_tensile_surface_stress_averaged_over_directions_N_per_m": 0.5, "outer_atoms_move_out_from_slab_middle_A": [{"In": -1.42}, {"In": -1.35}]}, "structure": {"cell": {"a": 4.519, "c": 19.214}, "sites": [["In", "4e", 0, 0, 0.3365], ["Al", "2a", 0, 0, 0], ["Sb", "2c", 0, 0.5, 0.25], ["Sb", "4f", 0, 0.5, 0.5762]], "relaxed_in": "r²SCAN+rVV10", "starting_structure": "a calculated one, made by putting other elements into a structure from the Materials Project or the Crystallography Open Database and relaxing it with the learned potential PET-OMat", "slab": {"atoms": 36, "thickness_A": 28.8, "surface_cell": {"a": 6.39, "b": 6.39, "gamma": 90.0}}}, "ground_state": {"method": "r²SCAN+rVV10", "program": "dft", "energy_above_hull_meV_per_atom": 8, "magnetic_order": "none"}, "notes_on_the_results": {"notes": ["Relaxing moves In atoms by up to 1.4 Å, so the values are of a face that has rearranged, and may no longer end as it was cut.", "The values leave out spin–orbit coupling, which takes the crystal's gap from 0.69 to 0.48 eV, and can move both band edges."]}, "run_times": {"this_property": ["The learned potential PET-OMat, first guess at the structure, which DFT may not use (6 atoms): 8 s on 4 vCPUs (Intel Xeon).", "The learned potential PET-OMat, screening and relaxations of candidate slabs, 4 runs (at most 128 atoms): from 35 s (1 face) to 4.5 min (13 faces) on 16 vCPUs, summing to 7.2 min.", "r²SCAN+rVV10 relaxation in a fixed cell, 6 runs (cell with vacuum): from 22 s (24 atoms, 16 k-points, 5 steps) to 91 s (48 atoms, 10 k-points, 5 steps) on 16 vCPUs (AMD EPYC), summing to 5.0 min.", "r²SCAN+rVV10 single point, 14 runs: from 19 s (30 atoms, 6 k-points, cell with vacuum) to 3.4 min (36 atoms, 72 k-points, cell with vacuum) on 16 vCPUs (AMD EPYC), summing to 15 min.", "r²SCAN+rVV10 single point, 7 runs: from 15 s (6 atoms, 225 k-points) to 2.0 min (6 atoms, 1,080 k-points) on 4 vCPUs (AMD EPYC), summing to 4.6 min.", "r²SCAN+rVV10 single point with band energies, 3 runs (cell with vacuum): from 69 s (36 atoms, 25 k-points, bands at 20 k-points) to 2.2 min (48 atoms, 14 k-points, bands at 13 k-points) on 16 vCPUs (AMD EPYC), summing to 4.9 min.", "r²SCAN+rVV10 single point with band energies, 2 runs (6 atoms, bands at 1 k-point): 9 s (72 k-points) and 9 s (147 k-points) on 4 vCPUs (AMD EPYC).", "HSE06 single point (6 atoms, 72 k-points): 11 s on 16 vCPUs (AMD EPYC).", "HSE06 single point, 3 runs (cell with vacuum): from 9.5 min (24 atoms, 9 k-points) to 27 min (30 atoms, 6 k-points) on 16 vCPUs (AMD EPYC), summing to 50 min.", "Together these used 22 vCPU-hours.", "These runs were for 5 cuts of its faces together."]}}